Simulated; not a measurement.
{"formula": "K3Cu2RhF9", "space_group": "C2/m", "property": "magnetic ground state among collinear orders", "method": {"name": "r²SCAN+U (U = 3 eV on Cu)", "program": "dft", "known_error": "It can choose the wrong order, or give one to a crystal that really has none, and on three antiferromagnets of divalent Cu in our tests, r²SCAN with a U made the strongest coupling 1.3 to 1.9 times the measured one. Its competing phases and elements may have used any of our builds. Put on one zero, their energies agreed within 0.13 meV per atom in nine of ten, but about one magnetic run in fifty ended in another state."}, "notes": ["The moments are spins alone, and a site's is that within a sphere whose radius is about 0.4 of its atom's shortest bond.", "A label such as F1 counts that element's sites, in the structure's order.", "With a U, an order of the d orbitals can distort a crystal far more than it really does."], "caution": "Some of these results are doubtful; see the notes after them.", "values": {"magnetic_order": "ferromagnetic", "kind_of_order_is_decided_in_this_method": false, "net_moment_μB_per_formula_unit": 1.0, "magnetisation_T": 0.057, "site_moments_μB": {"Cu": 0.46, "Rh": -0.09, "F1": 0.07}, "spin_polarisation_at_fermi_level_percent": -100, "whole_band_gap_of_the_insulating_spin_eV": 2.13, "list_of_orders": [{"order": "parallel spins", "energy_meV_per_magnetic_atom": 0}, {"order": "spins opposed in none of the Cu–Cu pairs at 3.90 Å, half at 4.10 Å, half at 5.83 Å and none at 5.92 Å", "energy_meV_per_magnetic_atom": 2.7}, {"order": "spins opposed in none of the Cu–Cu pairs at 3.90 Å, half at 4.10 Å, half at 5.83 Å and all at 5.92 Å", "energy_meV_per_magnetic_atom": 3.4}, {"order": "spins opposed in none of the Cu–Cu pairs at 3.90 Å, all at 4.10 Å, all at 5.83 Å and none at 5.92 Å", "energy_meV_per_magnetic_atom": 4.5}, {"order": "spins opposed in all of the Cu–Cu pairs at 3.90 Å, all at 4.10 Å, none at 5.83 Å and none at 5.92 Å", "energy_meV_per_magnetic_atom": 49}]}, "structure": {"cell": {"a": 9.881, "b": 5.861, "c": 7.087, "beta": 92.1}, "sites": [["K", "2a", 0, 0, 0], ["K", "4i", 0.3312, 0, 0.3202], ["Cu", "4i", 0.335, 0, 0.8399], ["Rh", "2c", 0, 0, 0.5], ["F", "2b", 0, 0.5, 0], ["F", "4e", 0.25, 0.25, 0], ["F", "4i", 0.1736, 0, 0.658], ["F", "8j", 0.0765, 0.2435, 0.3368]], "relaxed_in": "r²SCAN+U (U = 3 eV on Cu)", "starting_structure": "a calculated one from the Alexandria database"}, "ground_state": {"method": "r²SCAN+U", "program": "dft", "energy_above_hull_meV_per_atom": 50}, "notes_on_the_results": {"notes": ["By their coarse meshes of k-points, the list's energies can be several meV off.", "The polarisation is averaged over about 0.1 eV, and is negative since it favours the minority spin.", "The crystal's relaxation began in space group P-3m1 with 15 atoms in the primitive cell, and didn't keep that symmetry.", "The magnetic order is undecided, since the lowest states are too close to rank with confidence. One of them has opposed spins and no net moment, and the values are for another. The pairs that F bridges at over 140° are Cu–F–Cu at 3.90 Å (180°) and 4.10 Å (180°).", "This is the lowest state found from 17 collinear starts. The list's distances and energies, per Cu, are from rougher runs with fewer k-points, on the structure relaxed from parallel spins. With the full k-points, and relaxed only where that promised a gain, the best other state (spins opposed in none of the pairs at 3.90 Å, half at 4.10 Å, half at 5.83 Å and all at 5.92 Å) lies 3.2 meV per Cu higher. The list leaves out further states, from +8.6 up.", "The electrons with a U may settle in several states, and this is the lowest that a search found in this cell. The orbitals with a U have less symmetry than the starting structure, and the atoms were free to follow. A run that starts from free atoms' orbitals, with high parallel spins, ends instead in another metallic state. That lies 6 meV per atom above the lowest state that a search of the orbitals finds, with both on a starting guess that a learned potential had relaxed and DFT hadn't.", "It is a half-metal, with its gap in the majority spin.", "The crystal comes out as a metal with its U, which suits insulators: a U favours moments, and an order of charges or orbitals that would open a gap can be missed."]}}